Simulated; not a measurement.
{"formula": "Zn3InGaO6", "space_group": "R3m", "property": "Raman spectrum", "method": {"name": "harmonic modes at Γ, from force constants, Born charges and Raman tensors by perturbation theory in r²SCAN, with Placzek's formula for a powder's areas at 532 nm and 300 K, off resonance", "program": "The DFT code, with our own scripts for the modes, their symmetries and their areas", "known_error": "In our tests on 40 insulators, half of 110 measured Raman lines were met within 1.4%, and nine in ten within 7%; the line of largest area was the one that is measured strongest in 8 of 10 crystals (whose spectra we took from memory), and no efficiency was set against a measured one."}, "notes": ["Strongest means of largest area. Widths aren't calculated, and a narrow line may stand taller.", "Only a few kinds of bond are examined in naming a mode's motion, so it may also stretch others.", "Polar modes are given at their transverse frequencies, with only the Raman area that is scattered within about 15 cm⁻¹ of those. Their longitudinal and oblique waves scatter at other frequencies, and are left out of the lines, the total and the shares.", "The remaining notes are on the crystal's structure and ground state.", "The gap of an oxide of Zn, Cd, In or tetravalent Sn in r²SCAN is often half the real one."], "caution": "Some of these results are doubtful; see the notes after them.", "values": {"lines_allowed_by_symmetry": 20, "strongest_line_cm-1": 638, "strongest_line_percent_of_area": 29, "strongest_line_efficiency_1e-9_per_cm_per_sr": 46, "total_efficiency_1e-9_per_cm_per_sr": 160, "lines": [{"frequency_cm-1": 54, "symmetry": "E", "area_percent_of_strongest": 6, "kinetic_energy_and_motion": "In 46%, Zn 22%, O 18%"}, {"frequency_cm-1": 69, "symmetry": "E", "area_percent_of_strongest": 22, "kinetic_energy_and_motion": "Zn 73%, O 16%"}, {"frequency_cm-1": 100, "symmetry": "E", "area_percent_of_strongest": 2, "kinetic_energy_and_motion": "Zn 86%"}, {"frequency_cm-1": 133, "symmetry": "A1", "area_percent_of_strongest": 4, "kinetic_energy_and_motion": "In 36%, Ga 25%, O 23%"}, {"frequency_cm-1": 146, "symmetry": "E", "area_percent_of_strongest": 3, "kinetic_energy_and_motion": "Ga 53%, Zn 38%"}, {"frequency_cm-1": 162, "symmetry": "A1", "area_percent_of_strongest": 4, "kinetic_energy_and_motion": "Zn 76%, O 15%"}, {"frequency_cm-1": 242, "symmetry": "A1", "area_percent_of_strongest": 1, "kinetic_energy_and_motion": "Zn 69%"}, {"frequency_cm-1": 251, "symmetry": "A1", "area_percent_of_strongest": 3, "kinetic_energy_and_motion": "Zn 72%, In 26%"}, {"frequency_cm-1": 342, "symmetry": "E", "area_percent_of_strongest": 16, "kinetic_energy_and_motion": "O 98%"}, {"frequency_cm-1": 350, "symmetry": "E", "area_percent_of_strongest": 2, "kinetic_energy_and_motion": "O 82%, In 17%"}, {"frequency_cm-1": 358, "symmetry": "A1", "area_percent_of_strongest": 2, "kinetic_energy_and_motion": "O 66%, Ga 31%"}, {"frequency_cm-1": 388, "symmetry": "E", "area_percent_of_strongest": 3, "kinetic_energy_and_motion": "O 84%, Zn 15%; stretches Zn–O"}, {"frequency_cm-1": 417, "symmetry": "E", "area_percent_of_strongest": "<1", "kinetic_energy_and_motion": "O 87%; stretches Zn–O"}, {"frequency_cm-1": 424, "symmetry": "E", "area_percent_of_strongest": "<1", "kinetic_energy_and_motion": "O 87%; stretches Zn–O"}, {"frequency_cm-1": 485, "symmetry": "A1", "area_percent_of_strongest": 1, "kinetic_energy_and_motion": "O 93%"}, {"frequency_cm-1": 559, "symmetry": "A1", "area_percent_of_strongest": 66, "kinetic_energy_and_motion": "O 97%; stretches Ga–O and Zn–O"}, {"frequency_cm-1": 573, "symmetry": "A1", "area_percent_of_strongest": 55, "kinetic_energy_and_motion": "O 89%; stretches Zn–O and Ga–O"}, {"frequency_cm-1": 579, "symmetry": "E", "area_percent_of_strongest": 6, "kinetic_energy_and_motion": "O 87%; stretches Ga–O"}, {"frequency_cm-1": 621, "symmetry": "A1", "area_percent_of_strongest": 52, "kinetic_energy_and_motion": "O 88%; stretches Zn–O"}, {"frequency_cm-1": 638, "symmetry": "A1", "area_percent_of_strongest": 100, "kinetic_energy_and_motion": "O 94%; stretches Zn–O"}], "optical_modes_by_where_symmetry_allows_them": {"Raman and infrared": "10A1 + 10E"}, "mean_electronic_permittivity": 4.12}, "structure": {"cell": {"a": 3.288, "c": 41.393}, "sites": [["Zn", "3a", 0, 0, 0], ["Zn", "3a", 0, 0, 0.1243], ["Zn", "3a", 0, 0, 0.5197], ["In", "3a", 0, 0, 0.2599], ["Ga", "3a", 0, 0, 0.3955], ["O", "3a", 0, 0, 0.0624], ["O", "3a", 0, 0, 0.1719], ["O", "3a", 0, 0, 0.3481], ["O", "3a", 0, 0, 0.4431], ["O", "3a", 0, 0, 0.5671], ["O", "3a", 0, 0, 0.9528]], "relaxed_in": "r²SCAN", "starting_structure": "a calculated one from the Materials Project"}, "ground_state": {"method": "r²SCAN", "program": "dft", "energy_above_hull_meV_per_atom": 14, "magnetic_order": "none"}, "notes_on_the_results": {"notes": ["The line at 559 cm⁻¹ is 66% as strong as the strongest, so the calculation's error could make them change places.", "In the vibration at 638 cm⁻¹, with the largest move of an atom taken as 0.1 Å, the first-order changes of length include 0.00 to +0.11 Å for Zn–O (1.95 to 1.99 Å long, and changing most at 1.95) and −0.05 to −0.04 Å for In–O (2.18 to 2.19 Å long).", "For the three strongest lines, the sites with at least 15% of the kinetic energy are: O6 (59%) and O5 (35%) in the A1 line at 638 cm⁻¹; O4 (60%) and O2 (27%) in the A1 line at 559 cm⁻¹; O3 (52%) and O2 (30%) in the A1 line at 573 cm⁻¹. An element's sites are numbered in the structure's order.", "With a least direct gap of only 1.56 eV in r²SCAN, the Raman strengths are rough, and in our test a gap of 1.2 eV gave ZnO the wrong strongest line. They grow fast as a gap narrows, so any error in the gap shows in them, and a laser of 2.33 eV that is near the real gap, or above it, gives other strengths, by resonance.", "A separate calculation of its harmonic spectrum, by frozen waves, found no imaginary mode at its own wavevectors."]}, "run_times": {"this_property": ["r²SCAN DFPT Γ-point phonons, permittivity and Born charges with their ground state (11 atoms, 128 k-points, further k-points of its own for the field's response): 62 s on 16 vCPUs (AMD EPYC).", "r²SCAN DFPT Raman tensors and χ⁽²⁾ with their ground state (11 atoms, 100 k-points, 675-point k-mesh for the density and further k-points of its own for the field's response): 3.9 min on 16 vCPUs (AMD EPYC).", "Together these used 78 vCPU-minutes."]}}